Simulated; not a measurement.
{"formula": "Sc2Nb3Si4", "space_group": "Pnma", "property": "relaxed structure and formation energy", "method": {"name": "r²SCAN", "program": "dft", "known_error": "On alloys and other crystals with few anions or none in our tests, it missed measured formation enthalpies by 0.05 eV per atom and volumes by 1.5% on average. Its competing phases and elements may have used one too. Put on one zero, their energies agreed within 0.13 meV per atom in nine of ten, but about one magnetic run in fifty ended in another state."}, "notes": ["A learned potential took the relaxation's first steps, and DFT finished it. No distortion of lower symmetry was looked for, except any that an order of spins or orbitals brings, so the crystal may be unstable against one.", "The hull is built from a list of measured and predicted phases of these elements, in the same method. Most of those were relaxed by a learned potential and then loosely by DFT, which in a few left the potential's cell as it was.", "In our tests the cohesive energies of 22 transition metals missed by 0.4 eV per atom on average, and a compound carries its elements' errors in proportion.", "The states at the Fermi level are averaged over about 0.1 eV.", "A label such as Nb1 counts that element's sites, in the structure's order."], "structure": {"cell": {"a": 6.697, "b": 13.108, "c": 6.894}, "sites": [["Sc", "8d", 0.0028, 0.0963, 0.1744], ["Nb", "4c", 0.3383, 0.25, 0.9943], ["Nb", "8d", 0.1635, 0.1253, 0.6761], ["Si", "4c", 0.2061, 0.25, 0.3646], ["Si", "4c", 0.4603, 0.25, 0.6131], ["Si", "8d", 0.1671, 0.5392, 0.4677]], "relaxed_in": "r²SCAN", "before_relaxation": {"source": "a calculated one from the Materials Project", "space_group": "Pnma", "cell": {"a": 6.71, "b": 13.137, "c": 6.909}, "sites": [["Sc", "8d", 0.0028, 0.0963, 0.1743], ["Nb", "4c", 0.3377, 0.25, 0.995], ["Nb", "8d", 0.1633, 0.1249, 0.6765], ["Si", "4c", 0.2058, 0.25, 0.3651], ["Si", "4c", 0.4598, 0.25, 0.613], ["Si", "8d", 0.1672, 0.539, 0.4679]]}}, "values": {"formation_energy_eV_per_atom": -0.867, "energy_above_hull_meV_per_atom": 0, "cohesive_energy_eV_per_atom": 5.98, "band_gap_eV": 0.0, "states_at_fermi_level_per_eV_per_atom": 0.33, "unenhanced_sommerfeld_coefficient_mJ_per_K2_per_mol_of_atoms": 0.77, "density_g_per_cm3": 5.28, "volume_Å3_per_atom": 16.81, "magnetic_order": "none", "dimensions_of_bonding": 3, "is_polar": false, "nearest_neighbours_Å": {"Si–Si": 2.42, "Nb–Si": 2.57, "Sc–Si": 2.73}, "neighbours": {"Sc": "7 Si at 2.73 to 3.03 Å, 7 Nb at 3.24 to 3.66 Å and 3 Sc (1 at 3.49 and 2 at 3.51 Å)", "Nb1": "6 Si at 2.64 to 2.77 Å, 4 Nb (2 at 2.97 and 2 at 2.98 Å) and 4 Sc (2 at 3.24 and 2 at 3.26 Å)", "Nb2": "6 Si at 2.57 to 2.71 Å, 5 Nb at 2.97 to 3.50 Å and 5 Sc at 3.28 to 3.66 Å", "Si1": "1 Si at 2.42 Å, 4 Nb (1 at 2.65, 1 at 2.70 and 2 at 2.71 Å) and 4 Sc (2 at 2.76 and 2 at 2.84 Å)", "Si2": "1 Si at 2.42 Å, 6 Nb at 2.58 to 2.75 Å and 2 Sc at 2.84 Å", "Si3": "1 Si at 2.50 Å, 4 Nb at 2.57 to 2.77 Å and 4 Sc at 2.73 to 3.03 Å"}, "lowest_mixture_of_other_formulas": [{"formula": "Nb5Si3", "space_group": "I4/mcm", "share_of_atoms": 0.508, "formation_energy_eV_per_atom": -0.738, "structure_is_from": "the Materials Project"}, {"formula": "ScSi", "space_group": "Cmcm", "share_of_atoms": 0.444, "formation_energy_eV_per_atom": -0.87, "structure_is_from": "the Materials Project"}, {"formula": "NbSi2", "space_group": "P6_422", "share_of_atoms": 0.048, "formation_energy_eV_per_atom": -0.535, "structure_is_from": "the Materials Project"}], "energy_above_that_mixture_meV_per_atom": -81}, "notes_on_the_results": {"notes": ["The formation energy is relative to hcp Sc (ferromagnetic in r²SCAN, unlike the real metal; the moments lower it by about 40 meV per atom), bcc Nb and diamond Si.", "Another structure of this formula, one from Alexandria in space group P2_1/c, lies 3 meV per atom below the crystal, which counts as a tie, and has nearly the same volume.", "The relaxed crystal is itself among the listed phases, one from the Materials Project, and the Materials Project or the COD lists a sample in its space group.", "No lower state came from starting with parallel spins."]}, "run_times": {"relaxation_and_ground_state": ["The learned potential PET-MAD, first guess at the structure, which DFT may not use (36 atoms): 17 s on 4 vCPUs (AMD EPYC).", "r²SCAN single point, 5 runs (36 atoms): from 15 s (72 k-points, light settings) to 32 s (72 k-points, spin-polarised, light settings) on 16 vCPUs (AMD EPYC), summing to 2.0 min.", "r²SCAN relaxation (36 atoms, 64 k-points, 6 steps): 44 s on 16 vCPUs (AMD EPYC).", "r²SCAN single point with band energies (36 atoms, 72 k-points, bands at 107 k-points): 58 s on 16 vCPUs (AMD EPYC).", "Together these used 61 vCPU-minutes."]}}